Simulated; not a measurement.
{"formula": "FeNi5Pd2", "space_group": "I4/mmm", "property": "optical response and colour of a metal", "method": {"name": "r²SCAN", "program": "dft", "known_error": "In our tests on 21 metals, its reflectance near 633 nm missed the measured one by 4 percentage points in the median, but by 19 to 28 in copper, TiN and AuAl₂, and in an earlier test by 38 in VN."}, "notes": ["The spectrum is that of independent particles, without local fields or spin–orbit coupling. The free electrons' damping isn't calculated, but taken as 0.1 eV. The transitions between bands are smeared by 0.1 eV, and their lifetimes, which would smooth peaks and dips, are left out.", "A reflectance is a flat surface's at normal incidence, and the colour is that of its mirror reflection in daylight. They and ε are means over polarisations. The film is free-standing and has that mean ε, and the sunlight is AM1.5G. The sphere is far smaller than the wavelength, and a value for a range is a mean over photon energy.", "These are the figures of the magnetic order that is given, and can change much with that order. The plasma energy and colour can be far off if the moments are false.", "The lowest plasmon is taken as the first energy at which ε₁ rises through zero with an ε₂ under 2, or under 5 if that zero is sharp.", "The remaining notes are on the crystal's structure and ground state.", "r²SCAN puts the magnetic metals Cr, Fe and Co too low in energy beside many of their compounds, so one that has been made can seem unstable, most of all where that element is among its competing phases.", "r²SCAN can give a metal moments that are too large, or that the real one lacks, and can choose the wrong order."], "values": {"unscreened_plasma_energy_of_free_electrons_eV": 5.92, "least_unscreened_plasma_energy_over_polarisations_eV": 5.39, "polarisation_of_plasmon_and_onset": "across c", "lowest_plasmon_eV": null, "interband_onset_eV": null, "reflectance_percent": {"450 nm": 64, "550 nm": 71, "633 nm": 73, "650 nm": 73}, "permittivity_at_633_nm": {"ε1": -19, "ε2": 23}, "interband_ε2": {"0.5 eV": 80, "0.75 eV": 65, "1 eV": 51, "1.25 eV": 43, "1.5 eV": 36, "2 eV": 22, "3 eV": 12, "5 eV": 5.2}, "plasmonic_quality_−ε1/ε2_at_633_nm": 0.8, "colour_CIELAB": {"L*": 87, "a*": 0, "b*": 5, "C*": 5}, "sunlight_absorbed_by_an_opaque_piece_percent": 27, "daylight_through_a_10_nm_film_percent": 20, "width_of_hyperbolic_range_eV": 0.0, "absorption_of_a_small_sphere_in_water_um2_per_um3": {"400 to 700 nm": 14, "700 to 1350 nm": 3.0}, "mean_interband_ε2_from_800_to_2500_nm": 53}, "structure": {"cell": {"a": 3.669, "c": 14.107}, "sites": [["Fe", "2a", 0, 0, 0], ["Ni", "2b", 0, 0, 0.5], ["Ni", "8g", 0, 0.5, 0.1159], ["Pd", "4e", 0, 0, 0.2524]], "relaxed_in": "r²SCAN", "starting_structure": "a calculated one from the Alexandria database"}, "ground_state": {"method": "r²SCAN", "program": "dft", "energy_above_hull_meV_per_atom": 44, "magnetic_order": "ferromagnetic"}, "notes_on_the_results": {"notes": ["The free electrons' plasma energy is 5.92 eV (6.2 across c and 5.4 along c). The plasmon is given for light polarised across c, where the crystal conducts best. That polarisation's ε₁ first rises through zero at 8.54 eV, but with an ε₂ of 2.4 that is too damped to count as a plasmon. With such a loss a zero counts only if its width is under a fifth of its energy, and this one's width is 7.34 eV. That polarisation has no plasmon up to 24 eV.", "For light polarised across c, the ε₂ of the transitions between bands is already over 1 at 0.3 eV, the lowest energy that is looked at, so no onset is given.", "At 633 nm, depending on the polarisation, it reflects 72% across c and 75% along c, a contrast of 3 points.", "The absorption of a small sphere of it in water has no strong, clear peak between 0.5 and 5 eV, but rises to 94 μm² per μm³ by 5 eV. The sphere's plasmon needs ε₁ near −3.5 and a small ε₂."]}, "run_times": {"this_property": ["r²SCAN single point with independent-particle optics (8 atoms, 1,125 k-points, 148 bands, k·p interpolation between the k-points, spin-polarised): 5.7 min on 4 vCPUs (AMD EPYC)."]}}